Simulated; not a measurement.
{"material": "amorphous SiO₂/largely crystalline HfO₂ with an oxide layer of 50% Ca and 50% La, at 3.6×10¹⁴ cations/cm²", "family": "thinner and thicker dipole layers between amorphous silica and largely crystalline hafnia", "design": {"dopant": "Ca", "codopant": "La", "share": 50, "cations": 4}, "added_cations_1e14_per_cm2": {"Ca": 1.81, "La": 1.81}, "method": "Learned potentials made this structure. NEP89 quenched the two films, and PET-MAD relaxed them, and then, with every mass set to 25 u, melted the middle of the stack at 5000 K, held it at 3200 K for 4.5 ps, cooled it to 1400 K in 9 ps and then to 100 K, and relaxed it. r²SCAN at 500 eV (PAW, Γ point, dipole correction) then relaxed it for up to 12 steps, towards 0.12 eV/Å. Atoms tagged 0 stayed where the potentials put them, and those tagged 2 moved as one body. The undoped stacks' and crystalline oxides' values were calculated beforehand in the DFT code, with the same PAW files. A threshold shift is the vacuum step of a blank, which is the same stack with a layer of HfO₂, less this stack's. The blank's layer has as many cations as this one. What HSE06 adds to the blank is taken from a blank with eight. No cell was tested for whether bonds still join the silica to the hafnia.", "check_against_measurements": "At this dose the method failed its check. With La, Al and Y, mean shifts from the blank were 0.165 V off, where predicting no shift gives 0.166, though the three came out in the measured order. From the stack with no layer, which wasn't the check's zero, they were 0.05 V off. The measured values were interpolated or scaled from other doses, and the other elements and quantities are unchecked at this one. No measured shift was compared for Ca. Measured with La alone, in other stacks: −55 mV for each 10¹⁴/cm² (Suarez-Segovia et al., IEEE Electron Device Letters), and −0.35 V from a cap of unknown dose (Sato et al., VLSI Symposium 2008).", "limits": "There is no silicon channel, gate metal or fixed charge, and the layer was put at the interface by hand. The potentials have no explicit long-range electrostatics. PET-MAD's energies favour large dipoles more than r²SCAN's do, so it probably exaggerates differences between layers. The slab's free faces can set its gap. The melt's height is fixed by an assumed volume for each oxide, which the added thickness mostly repeats.", "note": "This is one small glass. Its step scatters from glass to glass by 0.6 to 1.2 V, depending on the layer, so only the mean of many is a prediction. A state's shares are as the DFT code divides it among the atoms, and another division would give other shares.", "zero_of_the_shifts": "The blank only adds HfO₂ to HfO₂, which should shift nothing, yet its vacuum step lies 0.21 ± 0.05 V from that of the stack with no layer, for an unknown cause. So the zero of these shifts is unsure by about that much, and those from the blank were mostly more negative than the measured ones.", "threshold_shift_of_all_cells_V": {"mean": -0.35, "standard_error": 0.078, "cells": 127, "mean_from_the_stack_with_no_layer": -0.136}, "r2SCAN": {"vacuum_step_hafnia_less_silica_eV": -0.537, "slab_gap_eV": 4.497, "highest_filled_state_shares": {"O": 0.95, "Si": 0.0, "Hf": 0.05, "Ca": 0.0, "La": 0.0}, "lowest_empty_state_shares": {"O": 0.4, "Si": 0.01, "Hf": 0.36, "Ca": 0.01, "La": 0.23}, "threshold_shift_V": -0.421, "largest_force_left_eV_per_angstrom": 0.093, "dopants": {"Ca": {"effective_coordination_number": 4.23, "oxygen_bond_angstrom": 2.333, "share_of_its_oxygens_on_Si": 1.0, "share_of_its_oxygens_on_Hf": 0.1}, "La": {"effective_coordination_number": 5.19, "oxygen_bond_angstrom": 2.44, "share_of_its_oxygens_on_Si": 0.67, "share_of_its_oxygens_on_Hf": 0.58}}, "Si_O_Si_bridges": 42, "oxygens_on_one_Si": 12, "O_O_bonds": 0}, "structure_from_the_learned_potentials": {"cell_angstrom": [10.5, 10.5, 28.0], "elements": "O O O Si O O Si Si O O O O O O Si O O Si Si O O O Si O O Si Si Si Si O O O Si Si O O O O O O O O O Si O Si O O O O O O Si Si Si O Si O Si O Si O O Si O Si Si O O O O O O O Hf O O O Hf O O O Hf O O O O Hf Hf Hf O Hf Hf Hf O Hf Hf O Hf O Hf Hf O O O Hf Hf O O O O O Hf O O O Hf O O O Hf Hf O Hf O Hf Hf O O O O O O O O O Hf O O O O O O O O O Ca La O O O La Ca", "tags": "001010111011001110000110000011110101011110001100110011000111111100001100212122211211121222112121112111212212211112122212222121111112221122221212111111111", "positions_angstrom": [[1.993, 1.491, 8.988], [4.124, 2.274, 7.591], [6.843, 0.189, 13.728], [9.264, 4.665, 6.067], [8.566, 8.923, 10.282], [5.684, 2.677, 5.56], [4.819, 8.925, 9.274], [3.906, 4.184, 11.164], [8.343, 0.905, 10.426], [8.797, 4.752, 7.621], [0.005, 4.633, 15.083], [0.752, 5.772, 9.844], [2.145, 7.383, 8.051], [10.11, 0.345, 8.743], [5.89, 6.096, 9.676], [2.318, 9.367, 12.492], [3.764, 3.2, 9.879], [0.971, 0.713, 7.98], [4.201, 2.12, 5.985], [4.209, 0.537, 5.623], [8.827, 8.846, 6.076], [6.843, 4.244, 13.754], [8.709, 10.29, 9.355], [0.707, 1.694, 6.698], [6.186, 9.282, 6.056], [2.077, 8.446, 6.818], [9.853, 7.606, 6.386], [4.667, 9.713, 6.444], [5.286, 3.834, 14.038], [6.98, 8.387, 12.581], [10.444, 8.48, 15.304], [6.595, 4.901, 8.858], [0.854, 7.152, 9.016], [9.069, 7.64, 15.205], [7.365, 2.613, 7.69], [4.784, 5.464, 10.688], [4.688, 10.034, 8.032], [3.475, 8.968, 10.148], [2.377, 6.931, 11.572], [0.945, 8.382, 10.127], [6.539, 10.285, 16.861], [10.065, 7.369, 8.012], [2.804, 2.816, 5.412], [7.881, 3.848, 8.608], [5.993, 9.327, 10.345], [7.906, 2.267, 11.149], [1.689, 9.894, 7.423], [1.978, 3.761, 7.689], [1.61, 6.564, 14.16], [7.066, 6.785, 10.63], [3.549, 8.567, 6.143], [7.71, 10.076, 8.08], [6.625, 9.124, 14.037], [1.399, 5.664, 11.347], [2.926, 2.761, 8.558], [8.186, 3.61, 5.394], [1.425, 3.113, 6.304], [5.232, 7.366, 8.855], [0.257, 5.767, 13.995], [8.704, 2.675, 12.495], [7.189, 8.41, 10.988], [1.284, 3.005, 16.98], [6.337, 2.273, 11.322], [2.256, 8.516, 11.143], [9.304, 6.249, 5.65], [7.235, 2.443, 6.068], [7.643, 9.903, 6.469], [7.726, 0.898, 5.777], [8.419, 3.499, 10.082], [2.34, 4.4, 11.478], [0.268, 4.088, 5.733], [0.856, 7.983, 5.835], [8.287, 4.914, 22.554], [9.304, 8.359, 18.948], [1.743, 3.161, 22.178], [9.253, 2.855, 16.828], [8.285, 1.414, 22.55], [0.272, 10.162, 20.793], [9.658, 8.411, 21.079], [9.379, 1.46, 19.003], [4.154, 1.341, 18.966], [0.27, 3.163, 20.791], [5.317, 8.506, 17.046], [9.317, 10.247, 17.085], [9.371, 4.902, 18.715], [2.994, 10.169, 20.595], [4.175, 8.463, 18.9], [1.744, 10.162, 22.18], [1.744, 6.66, 22.174], [6.994, 6.661, 22.182], [5.203, 8.742, 14.74], [2.704, 3.122, 18.498], [4.41, 8.414, 21.076], [2.784, 10.131, 18.491], [3.038, 8.414, 22.546], [7.883, 10.178, 18.478], [7.792, 6.665, 18.422], [6.804, 8.442, 18.588], [6.99, 3.161, 22.179], [9.271, 6.572, 13.988], [7.987, 3.14, 18.431], [0.202, 4.737, 17.141], [0.595, 1.413, 22.606], [3.582, 7.359, 16.692], [3.038, 4.911, 22.544], [9.658, 1.412, 21.079], [0.158, 1.332, 17.443], [5.847, 8.416, 22.606], [5.52, 3.161, 20.788], [4.023, 10.27, 16.883], [6.817, 1.453, 18.733], [1.018, 6.652, 17.1], [5.319, 1.407, 17.285], [2.996, 6.663, 20.59], [6.224, 6.634, 16.971], [5.522, 6.664, 20.792], [4.405, 1.411, 21.079], [0.597, 4.915, 22.604], [7.753, 8.506, 15.022], [8.246, 10.162, 20.595], [6.993, 10.162, 22.178], [9.656, 4.912, 21.079], [8.288, 8.412, 22.552], [5.347, 4.765, 17.082], [0.597, 8.409, 22.605], [2.678, 6.715, 18.416], [0.111, 8.507, 17.404], [4.435, 3.651, 12.601], [4.069, 3.046, 17.069], [1.35, 10.147, 16.916], [5.374, 2.258, 14.513], [8.244, 6.662, 20.596], [0.272, 6.661, 20.784], [5.846, 4.912, 22.603], [1.616, 1.349, 18.847], [1.649, 4.859, 18.637], [4.409, 4.912, 21.074], [5.844, 1.411, 22.605], [2.991, 3.158, 20.591], [3.036, 1.414, 22.554], [4.135, 5.068, 18.741], [8.242, 3.166, 20.594], [1.602, 8.448, 18.814], [5.524, 10.163, 20.786], [0.15, 5.376, 12.367], [6.855, 4.844, 18.616], [8.241, 5.061, 12.263], [2.528, 8.45, 14.759], [6.613, 3.092, 16.784], [8.969, 6.938, 16.707], [4.712, 4.841, 15.14], [7.795, 2.213, 14.64], [5.074, 1.08, 12.559]]}, "structure_after_r2SCAN": {"cell_angstrom": [10.5, 10.5, 28.0], "elements": "O O O Si O O Si Si O O O O O O Si O O Si Si O O O Si O O Si Si Si Si O O O Si Si O O O O O O O O O Si O Si O O O O O O Si Si Si O Si O Si O Si O O Si O Si Si O O O O O O O Hf O O O Hf O O O Hf O O O O Hf Hf Hf O Hf Hf Hf O Hf Hf O Hf O Hf Hf O O O Hf Hf O O O O O Hf O O O Hf O O O Hf Hf O Hf O Hf Hf O O O O O O O O O Hf O O O O O O O O O Ca La O O O La Ca", "tags": "001010111011001110000110000011110101011110001100110011000111111100001100212122211211121222112121112111212212211112122212222121111112221122221212111111111", "positions_angstrom": [[1.993, 1.491, 8.988], [4.124, 2.274, 7.591], [6.765, 0.462, 13.381], [9.264, 4.665, 6.067], [8.578, 8.933, 10.263], [5.684, 2.677, 5.56], [4.822, 8.911, 9.231], [3.879, 4.25, 11.132], [8.321, 0.915, 10.425], [8.797, 4.752, 7.621], [-0.168, 5.145, 14.893], [0.805, 5.748, 9.778], [2.145, 7.383, 8.051], [10.11, 0.345, 8.743], [5.886, 6.116, 9.634], [2.301, 9.505, 12.331], [3.714, 3.224, 9.89], [0.971, 0.713, 7.98], [4.201, 2.12, 5.985], [4.209, 0.537, 5.623], [8.827, 8.846, 6.076], [6.839, 4.297, 13.632], [8.704, 10.308, 9.354], [0.707, 1.694, 6.698], [6.186, 9.282, 6.056], [2.077, 8.446, 6.818], [9.853, 7.606, 6.386], [4.667, 9.713, 6.444], [5.272, 4.054, 13.975], [6.908, 8.499, 12.507], [10.302, 9.034, 15.01], [6.6, 4.903, 8.854], [0.854, 7.152, 9.016], [8.988, 8.102, 14.931], [7.365, 2.613, 7.69], [4.74, 5.515, 10.612], [4.688, 10.034, 8.032], [3.461, 8.974, 10.054], [2.429, 6.98, 11.455], [0.907, 8.393, 10.1], [6.449, 10.955, 16.48], [10.065, 7.369, 8.012], [2.804, 2.816, 5.412], [7.881, 3.848, 8.608], [6.002, 9.335, 10.258], [7.899, 2.3, 11.113], [1.689, 9.894, 7.423], [1.978, 3.761, 7.689], [1.495, 7.002, 13.919], [7.045, 6.811, 10.6], [3.549, 8.567, 6.143], [7.71, 10.076, 8.08], [6.529, 9.436, 13.809], [1.419, 5.731, 11.293], [2.926, 2.761, 8.558], [8.186, 3.61, 5.394], [1.425, 3.113, 6.304], [5.24, 7.364, 8.78], [0.142, 6.22, 13.779], [8.689, 2.713, 12.461], [7.181, 8.438, 10.932], [1.09, 3.701, 16.748], [6.329, 2.425, 11.182], [2.252, 8.561, 11.056], [9.304, 6.249, 5.65], [7.235, 2.443, 6.068], [7.643, 9.903, 6.469], [7.726, 0.898, 5.777], [8.487, 3.508, 10.049], [2.322, 4.453, 11.521], [0.268, 4.088, 5.733], [0.856, 7.983, 5.835], [8.139, 5.559, 22.238], [9.178, 9.0, 18.602], [1.595, 3.806, 21.862], [9.05, 3.376, 16.527], [8.137, 2.059, 22.233], [0.124, 10.807, 20.476], [9.51, 9.056, 20.763], [9.225, 2.068, 18.698], [4.0, 1.977, 18.614], [0.122, 3.808, 20.474], [5.235, 9.118, 16.764], [9.178, 10.914, 16.718], [9.22, 5.528, 18.442], [2.846, 10.814, 20.278], [4.051, 9.102, 18.58], [1.596, 10.807, 21.864], [1.596, 7.305, 21.857], [6.846, 7.306, 21.865], [5.082, 9.198, 14.496], [2.548, 3.783, 18.205], [4.262, 9.059, 20.76], [2.666, 10.796, 18.179], [2.89, 9.059, 22.23], [7.753, 10.846, 18.147], [7.676, 7.275, 18.125], [6.697, 9.094, 18.253], [6.843, 3.806, 21.862], [9.196, 7.07, 13.682], [7.814, 3.763, 18.132], [0.061, 5.484, 16.903], [0.447, 2.058, 22.29], [3.605, 7.782, 16.437], [2.89, 5.556, 22.228], [9.51, 2.057, 20.762], [0.031, 1.994, 17.161], [5.699, 9.06, 22.29], [5.372, 3.806, 20.472], [3.899, 10.83, 16.551], [6.654, 2.076, 18.384], [0.986, 7.343, 16.759], [5.147, 2.058, 16.878], [2.848, 7.308, 20.274], [6.183, 7.252, 16.662], [5.374, 7.308, 20.476], [4.257, 2.056, 20.762], [0.449, 5.56, 22.288], [7.638, 8.944, 14.882], [8.098, 10.807, 20.279], [6.845, 10.807, 21.862], [9.508, 5.557, 20.763], [8.14, 9.057, 22.236], [5.212, 5.435, 16.812], [0.449, 9.054, 22.288], [2.578, 7.352, 18.144], [0.003, 9.176, 17.102], [4.446, 3.712, 12.548], [3.896, 3.727, 16.777], [1.219, 10.805, 16.609], [5.23, 2.509, 14.608], [8.096, 7.307, 20.28], [0.124, 7.306, 20.468], [5.698, 5.557, 22.287], [1.473, 1.993, 18.557], [1.502, 5.55, 18.373], [4.261, 5.557, 20.758], [5.696, 2.056, 22.288], [2.843, 3.802, 20.275], [2.889, 2.058, 22.238], [3.999, 5.696, 18.491], [8.094, 3.81, 20.278], [1.486, 9.108, 18.492], [5.376, 10.808, 20.469], [0.095, 5.59, 12.238], [6.702, 5.491, 18.356], [8.248, 5.072, 12.164], [2.421, 8.864, 14.605], [6.452, 3.769, 16.533], [8.948, 7.353, 16.418], [4.718, 5.283, 14.818], [7.768, 2.315, 14.613], [4.959, 1.364, 12.457]]}, "run_times": ["melt and quench of 2 cells with the learned potential PET-MAD, 64 runs (153 atoms): 2,078 to 5,791 s each on 4 vCPUs (AMD EPYC, Intel Xeon).", "r²SCAN relaxation, 127 runs (153 atoms): 92 to 796 s each on 16 vCPUs (AMD EPYC, Intel Xeon).", "HSE06 single point, 4 runs (153 atoms): 467 to 1,190 s each on 16 vCPUs (AMD EPYC, Intel Xeon)."]}